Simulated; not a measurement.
{"formula": "Sb2S3", "space_group": "C2/m", "property": "orbital make-up of the electronic states", "method": {"name": "r²SCAN+rVV10, with Löwdin's projections of the states", "program": "our DFT code", "known_error": "In our tests on 61 crystals, our DFT code and VASP agreed within 0.05 eV on a centre and 1 point on a share nine times in ten, but another choice of orbitals often changes a share by 10 to 60% of itself, and typically moves a centre by 0.1 eV, or by 0.3 for an early metal's d and 0.7 for a metal's p."}, "notes": ["Our DFT code projects the states on free atoms' orbitals, made orthogonal by Löwdin's method, and our own script averages over energy, so counts and shares are approximate.", "A shell's centre is the mean energy of the middle 80% of its filled states, over all its element's atoms, and its marks are the means around their 10% and 90% points. Its count includes its share of the bonds, so a formally empty shell has one too.", "Energies are from the valence-band top, and states are counted down to −17 eV. A shell may have gaps between its marks, so its centre is a mean and needn't be a level. Weight in a distant band can pull a mark far out, and the centre too.", "The shares of the highest filled and the lowest empty state are means over any states that are degenerate with them. Those within 0.3 eV can differ, since a flatter band nearby can outweigh that state.", "The rest of the states lies in shells that aren't named, such as most elements' outer s, or in no orbital, as between the atoms.", "These states are calculated without spin–orbit coupling, which would split Sb 5p.", "The remaining notes are on the crystal's structure and ground state.", "The gap in r²SCAN+rVV10 is typically 20 to 30% too narrow, by our tests."], "caution": "The crystal's structure or ground state is in some doubt; see the notes after the results.", "structure": {"cell": {"a": 13.762, "b": 3.805, "c": 11.176, "beta": 80.95}, "sites": [["Sb", "4i", 0.1284, 0, 0.4894], ["Sb", "4i", 0.2847, 0, 0.8319], ["S", "4i", 0.1342, 0, 1.0729], ["S", "4i", 0.2925, 0, 0.3682], ["S", "4i", 0.4263, 0, 0.6556]], "relaxed_in": "r²SCAN+rVV10", "starting_structure": "a guess, made by putting other elements into a known structure and scaling its cell"}, "values": {"filled_shells": {"Sb 5s": {"electrons_per_atom": 1.9, "centre_eV": -8.2, "lower_mark_eV": -13.6, "upper_mark_eV": -1.1}, "Sb 5p": {"electrons_per_atom": 2.4, "centre_eV": null, "lower_mark_eV": null, "upper_mark_eV": -1.6}, "S 3p": {"electrons_per_atom": 4.6, "centre_eV": -2.66, "lower_mark_eV": -6.1, "upper_mark_eV": -0.7}}, "shares_within_0.3_eV_of_the_valence_band_top_percent": {"S 3p": 73, "Sb 5s": 17, "Sb 5p": 7, "the rest": 3}, "shares_within_0.3_eV_of_the_conduction_band_bottom_percent": {"Sb 5p": 57, "S 3p": 21, "Sb 5s": 6, "the rest": 16}, "shares_of_the_highest_filled_state_percent": {"S 3p": 70, "Sb 5s": 19, "Sb 5p": 8, "the rest": 3}, "shares_of_the_lowest_empty_state_percent": {"Sb 5p": 57, "S 3p": 25, "Sb 5s": 7, "the rest": 11}}, "ground_state": {"method": "r²SCAN+rVV10", "program": "our DFT code", "energy_above_hull_meV_per_atom": 50, "magnetic_order": "none"}, "notes_on_the_results": {"notes": ["Part of Sb 5p lies far down, among the s bands, which pull its lower mark down to −12.5 eV, and can pull its centre too, which comes out at −4.50 eV, so neither is given as a value.", "The remaining notes are on the crystal's structure and ground state.", "The crystal's relaxation moved far from the starting structure.", "Started from a learned potential's guess instead, DFT relaxes the crystal into another form, with space group C2/m and 26.08 Å³ per atom, which is 12 meV per atom lower.", "The crystal lies 50 meV per atom above another structure of this formula, one from the Materials Project in space group Pnma."]}, "run_times": {"this_property": ["Our DFT code, r²SCAN+rVV10 single point with density of states (10 atoms, 147 k-points, 1,125-point k-mesh for the density of states): 26 s on 16 vCPUs (AMD EPYC)."]}}